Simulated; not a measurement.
{"formula": "Ba8Sr3CaW4O24", "space_group": "P-1", "property": "effective masses", "method": {"name": "r²SCAN without spin–orbit coupling or phonons, as the bare bands' conductivity masses, averaged over each edge's carriers at 300 K", "program": "The DFT code and BoltzTraP2 26.3.1", "known_error": "We have no test on bands as narrow as its holes', whose masses depend strongly on the functional, and whose real carriers often hop as small polarons, while in our tests the electrons' masses of 12 semiconductors were 8% off HSE06's."}, "notes": ["A carrier's mass is the harmonic mean over directions.", "The distance to the next band is the least at one k-point, among the states within 0.1 eV of the edge.", "The calculated cell is nearly 4 copies of a smaller one. That folds the bands, so the next band can be the same one, brought from another wavevector.", "The remaining notes are on the crystal's structure and ground state.", "In a wide-gap oxide of Ti, V, Nb, Ta, Mo or W, the gap in r²SCAN is typically 0 to 15% below the measured edge of absorption, by our tests."], "values": {"electron_mass_mₑ": 0.91, "electron_masses_by_direction_mₑ": {"at 15° from the normal to the ac plane": 0.69, "at 9° from [101]": 0.82, "at 26° from [10−1]": 1.6}, "electron_density_of_states_mass_mₑ": 1.2, "effective_density_of_conduction_states_at_300_K_per_cm3": 3.3e+19, "distance_to_the_next_conduction_band_eV": 0.01, "hole_mass_mₑ": 6.5, "hole_masses_by_direction_mₑ": {"at 9° from a": 3.6, "at 7° from the normal to the ab plane": 10, "at 7° from b": 12}, "hole_density_of_states_mass_mₑ": 7.8, "effective_density_of_valence_states_at_300_K_per_cm3": 5.5e+20, "distance_to_the_next_valence_band_eV": 0.0}, "structure": {"cell": {"a": 6, "b": 10.43, "c": 10.547, "alpha": 81.01, "beta": 73.25, "gamma": 90.01}, "sites": [["Ba", "2i", 0.0595, 0.6825, 0.8781], ["Ba", "2i", 0.187, 0.0621, 0.6302], ["Ba", "2i", 0.3183, 0.4381, 0.3659], ["Ba", "2i", 0.44, 0.8069, 0.1274], ["Sr", "1a", 0, 0, 0], ["Sr", "2i", 0.2489, 0.7508, 0.501], ["Ca", "1e", 0.5, 0.5, 0], ["W", "2i", 0.1209, 0.3778, 0.7518], ["W", "2i", 0.3769, 0.1275, 0.2473], ["O", "2i", 0.0905, 0.6714, 0.34], ["O", "2i", 0.1341, 0.1755, 0.3942], ["O", "2i", 0.1045, 0.2021, 0.8454], ["O", "2i", 0.1403, 0.553, 0.6604], ["O", "2i", 0.1475, 0.5799, 0.1089], ["O", "2i", 0.1466, 0.0821, 0.1654], ["O", "2i", 0.3258, 0.427, 0.8514], ["O", "2i", 0.3791, 0.9221, 0.8969], ["O", "2i", 0.3551, 0.9519, 0.3435], ["O", "2i", 0.403, 0.3034, 0.149], ["O", "2i", 0.3824, 0.3376, 0.6114], ["O", "2i", 0.3963, 0.827, 0.6678]], "relaxed_in": "r²SCAN", "starting_structure": "a calculated one from the Materials Project"}, "ground_state": {"method": "r²SCAN", "program": "dft", "energy_above_hull_meV_per_atom": 3, "magnetic_order": "none"}, "notes_on_the_results": {"notes": ["The interpolation failed our checks on a uniform k-mesh of 96 points, so these masses are from one of 240, with any finer points near the band edges."]}, "run_times": {"this_property": ["r²SCAN single point with band energies, 16 runs (40 atoms, 16 k-points): from 12 s (bands at 1 k-point) to 2.5 min (bands at 320 k-points) on 16 vCPUs (AMD EPYC), summing to 18 min.", "BoltzTraP2, band interpolation and Boltzmann transport (40 atoms, 17 bands, 593 irreducible k-points): 57 s on 4 vCPUs (AMD EPYC).", "BoltzTraP2, band interpolation and Boltzmann transport (40 atoms, 17 bands, 2,155 irreducible k-points): 2.4 min on 32 vCPUs (AMD EPYC).", "Together these used 6.3 vCPU-hours."]}}